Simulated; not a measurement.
{"material": "amorphous SiO₂/largely crystalline HfO₂ with an oxide layer of 50% La and 50% Nb", "family": "dipole layers between amorphous silica and largely crystalline hafnia", "design": {"dopant": "La", "codopant": "Nb", "share": 50}, "added_cations_1e14_per_cm2": {"La": 3.63, "Nb": 3.63}, "method": "Learned potentials made this structure. NEP89 quenched the two films, and PET-MAD relaxed them, and then, with every mass set to 25 u, melted the middle of the stack at 5000 K, held it at 3200 K for 4.5 ps, cooled it to 1400 K in 9 ps and then to 100 K, and relaxed it. r²SCAN at 500 eV (PAW, Γ point, dipole correction) then relaxed it for up to 12 steps, towards 0.12 eV/Å. Atoms tagged 0 stayed where the potentials put them, and those tagged 2 moved as one body. The undoped stacks' and crystalline oxides' values were calculated beforehand in the DFT code, with the same PAW files. A threshold shift is the vacuum step of a blank, which is the same stack with a layer of HfO₂, less this stack's.", "check_against_measurements": "This method missed its check: for six elements, differences between mean shifts were 0.32 V off, where 0.25 was allowed and predicting no change gives 0.44. That supports a large change's direction, and not its size. The other quantities are unchecked. No measured shift was compared for Nb.", "limits": "There is no silicon channel, gate metal or fixed charge, and the layer was put at the interface by hand. The potentials have no explicit long-range electrostatics. PET-MAD's energies favour large dipoles more than r²SCAN's do, so it probably exaggerates differences between layers. The slab's free faces can set its gap. The melt's height is fixed by an assumed volume for each oxide, which the added thickness mostly repeats.", "note": "This is one small glass. Its step scatters from glass to glass by 0.6 to 1.2 V, depending on the layer, so only the mean of many is a prediction. A state's shares are as the DFT code divides it among the atoms, and another division would give other shares.", "zero_of_the_shifts": "The blank only adds HfO₂ to HfO₂, which should shift nothing, yet its vacuum step lies 0.26 ± 0.05 V from that of the stack with no layer, for an unknown cause. So the zero of these shifts is unsure by about that much, and those from the blank were mostly more negative than the measured ones.", "threshold_shift_of_all_cells_V": {"mean": -0.347, "standard_error": 0.067, "cells": 127, "mean_from_the_stack_with_no_layer": -0.077}, "r2SCAN": {"vacuum_step_hafnia_less_silica_eV": -2.267, "slab_gap_eV": 3.296, "highest_filled_state_shares": {"O": 0.95, "Si": 0.03, "Hf": 0.0, "Nb": 0.0, "La": 0.02}, "lowest_empty_state_shares": {"O": 0.33, "Si": 0.01, "Hf": 0.05, "Nb": 0.6, "La": 0.01}, "threshold_shift_V": 0.766, "largest_force_left_eV_per_angstrom": 0.991, "dopants": {"La": {"effective_coordination_number": 5.55, "oxygen_bond_angstrom": 2.459, "share_of_its_oxygens_on_Si": 0.61, "share_of_its_oxygens_on_Hf": 0.17}, "Nb": {"effective_coordination_number": 4.05, "oxygen_bond_angstrom": 1.882, "share_of_its_oxygens_on_Si": 0.18, "share_of_its_oxygens_on_Hf": 0.47}}, "Si_O_Si_bridges": 42, "oxygens_on_one_Si": 12, "O_O_bonds": 0}, "structure_from_the_learned_potentials": {"cell_angstrom": [10.5, 10.5, 30.0], "elements": "O Si O O O O Si O O O Si O O O Si O O Si O Si O Si O O O Si O Si Si O Si Si O O O O Si O O O O O Si O O O O O Si Si Si Si O O O O O O O O Si O O Si Si Si O O Si O Si O O Hf O Hf Hf Hf Hf O Hf O Hf Hf O O Hf O Hf O Hf O Hf O O Hf O O O Hf O Hf O O O O O O O O O O Hf O O O O O O O O O O O Hf Hf Hf O Hf O O Hf O O O O Hf O Hf O Hf O O O O O Nb Nb O O Nb O La O O La La Nb O O O O La O O O O O", "tags": "010100001001101001000101011101000010001111011110110101011011111010010011112211221221121212112222111112212221122121222111122212211112121112222121111111111111111111111111", "positions_angstrom": [[2.121, 7.28, 5.433], [6.619, 9.444, 9.898], [10.264, 1.556, 8.168], [4.163, 6.522, 13.562], [2.691, 8.242, 7.922], [8.355, 8.876, 6.988], [4.831, 10.38, 6.317], [0.05, 10.174, 6.207], [5.488, 1.731, 11.637], [6.27, 8.581, 8.556], [0.687, 0.964, 6.944], [1.497, 7.497, 10.112], [1.294, 2.264, 10.15], [10.127, 7.461, 5.804], [0.73, 7.252, 11.519], [0.096, 8.623, 8.22], [5.405, 4.219, 6.583], [5.55, 4.46, 10.004], [1.073, 3.748, 7.773], [0.381, 2.865, 8.927], [3.674, 9.359, 5.738], [9.867, 4.378, 11.279], [3.021, 3.514, 5.91], [8.104, 8.926, 10.374], [0.8, 4.905, 5.449], [5.364, 5.949, 14.513], [6.558, 5.26, 13.65], [2.049, 2.375, 17.162], [0.868, 6.426, 6.017], [6.574, 3.214, 9.731], [1.425, 3.586, 6.198], [3.498, 0.993, 8.539], [4.831, 1.484, 5.843], [4.603, 10.494, 7.909], [6.737, 0.555, 9.555], [6.742, 6.724, 6.826], [9.913, 8.779, 6.758], [4.023, 2.496, 8.142], [3.549, 1.006, 10.133], [2.841, 2.254, 12.262], [7.953, 9.572, 12.963], [8.426, 4.483, 11.998], [6.857, 8.356, 7.07], [4.181, 3.737, 10.549], [1.803, 7.172, 12.707], [9.83, 3.819, 9.743], [6.143, 5.438, 11.129], [1.055, 6.288, 7.636], [2.956, 7.607, 13.737], [7.275, 5.593, 12.247], [1.317, 7.613, 8.526], [8.52, 8.513, 11.881], [0.813, 2.128, 5.795], [10.143, 8.384, 11.896], [2.126, 0.716, 7.687], [3.323, 9.181, 13.608], [0.683, 0.928, 12.649], [6.137, 9.443, 6.074], [8.138, 1.772, 11.452], [10.49, 5.848, 11.3], [4.013, 2.228, 11.126], [0.296, 3.423, 12.209], [7.564, 6.128, 17.131], [5.452, 5.758, 7.196], [6.836, 1.82, 10.565], [3.242, 7.932, 6.405], [4.287, 6.706, 6.59], [5.619, 9.266, 11.141], [4.372, 2.923, 6.598], [5.309, 5.519, 8.803], [1.242, 2.159, 11.794], [7.882, 7.068, 12.262], [6.011, 4.652, 18.917], [7.884, 5.818, 19.226], [2.574, 3.379, 22.546], [4.324, 4.793, 23.032], [4.331, 5.93, 19.113], [9.572, 3.119, 20.432], [4.324, 10.04, 23.045], [6.078, 5.905, 22.751], [6.143, 8.512, 20.489], [9.573, 3.375, 22.55], [0.824, 4.79, 23.032], [2.524, 8.422, 20.472], [0.948, 8.812, 17.153], [2.574, 0.653, 22.749], [9.544, 8.401, 20.427], [4.323, 8.666, 24.517], [0.747, 0.46, 19.119], [7.82, 3.418, 24.504], [4.353, 0.584, 19.264], [10.221, 2.237, 15.158], [9.575, 2.124, 24.134], [2.573, 8.627, 22.562], [4.32, 3.421, 24.502], [0.825, 10.039, 23.045], [9.652, 1.845, 18.814], [6.25, 7.187, 18.937], [0.949, 1.976, 20.495], [0.772, 5.798, 19.256], [5.966, 7.414, 15.079], [7.826, 4.791, 23.035], [0.824, 6.225, 24.562], [7.829, 9.77, 20.831], [4.324, 0.982, 24.562], [6.071, 3.381, 22.548], [6.072, 8.628, 22.562], [0.822, 7.196, 20.718], [7.754, 1.999, 20.402], [0.825, 0.981, 24.564], [0.827, 3.419, 24.502], [9.548, 4.532, 18.982], [2.574, 7.372, 24.141], [4.32, 1.998, 20.678], [7.83, 6.225, 24.565], [9.574, 0.648, 22.754], [6.076, 0.653, 22.751], [0.788, 9.731, 20.852], [0.821, 4.498, 20.862], [5.89, 1.878, 18.595], [2.631, 9.883, 19.015], [9.575, 5.903, 22.747], [9.572, 8.624, 22.56], [4.324, 6.226, 24.561], [6.046, 3.208, 20.362], [7.823, 10.038, 23.047], [6.074, 2.129, 24.132], [7.802, 4.483, 20.868], [2.625, 3.251, 20.419], [4.351, 9.797, 20.913], [2.866, 2.077, 18.602], [2.575, 2.129, 24.131], [4.281, 7.297, 20.553], [2.573, 5.905, 22.746], [4.346, 4.546, 20.878], [3.598, 9.789, 16.471], [7.766, 0.611, 18.873], [7.824, 0.98, 24.567], [9.576, 7.371, 24.141], [0.824, 8.666, 24.517], [6.076, 7.374, 24.143], [4.446, 7.186, 17.355], [7.819, 8.665, 24.518], [8.152, 1.204, 16.985], [8.189, 3.725, 16.395], [2.637, 4.75, 19.014], [2.788, 8.268, 16.955], [9.555, 2.642, 16.804], [5.046, 4.887, 15.656], [1.076, 1.008, 17.151], [6.478, 7.516, 16.913], [6.47, 1.324, 14.441], [1.744, 0.446, 14.736], [2.444, 7.442, 15.304], [2.36, 7.19, 18.728], [5.59, 9.967, 13.242], [8.75, 1.239, 13.55], [9.655, 8.811, 16.381], [7.877, 7.222, 20.737], [9.613, 7.038, 18.834], [7.68, 8.943, 16.945], [10.052, 10.029, 15.047], [5.975, 2.785, 16.113], [0.9, 3.526, 17.326], [6.008, 9.878, 18.94], [9.623, 7.327, 15.532], [9.532, 9.807, 18.855], [3.025, 2.254, 15.91]]}, "structure_after_r2SCAN": {"cell_angstrom": [10.5, 10.5, 30.0], "elements": "O Si O O O O Si O O O Si O O O Si O O Si O Si O Si O O O Si O Si Si O Si Si O O O O Si O O O O O Si O O O O O Si Si Si Si O O O O O O O O Si O O Si Si Si O O Si O Si O O Hf O Hf Hf Hf Hf O Hf O Hf Hf O O Hf O Hf O Hf O Hf O O Hf O O O Hf O Hf O O O O O O O O O O Hf O O O O O O O O O O O Hf Hf Hf O Hf O O Hf O O O O Hf O Hf O Hf O O O O O Nb Nb O O Nb O La O O La La Nb O O O O La O O O O O", "tags": "010100001001101001000101011101000010001111011110110101011011111010010011112211221221121212112222111112212221122121222111122212211112121112222121111111111111111111111111", "positions_angstrom": [[2.121, 7.28, 5.433], [6.683, 9.402, 9.908], [10.264, 1.556, 8.168], [4.299, 6.482, 13.546], [2.691, 8.242, 7.922], [8.355, 8.876, 6.988], [4.831, 10.38, 6.317], [0.05, 10.174, 6.207], [5.53, 1.717, 11.637], [6.27, 8.581, 8.556], [0.687, 0.964, 6.944], [1.532, 7.435, 10.101], [1.398, 2.318, 10.073], [10.127, 7.461, 5.804], [0.806, 7.149, 11.516], [0.096, 8.623, 8.22], [5.405, 4.219, 6.583], [5.59, 4.454, 10.001], [1.073, 3.748, 7.773], [0.381, 2.865, 8.927], [3.674, 9.359, 5.738], [9.88, 4.29, 11.307], [3.021, 3.514, 5.91], [8.15, 8.807, 10.37], [0.8, 4.905, 5.449], [5.518, 6.085, 14.524], [6.583, 5.127, 13.716], [2.829, 2.525, 16.757], [0.868, 6.426, 6.017], [6.615, 3.196, 9.746], [1.425, 3.586, 6.198], [3.498, 0.993, 8.539], [4.831, 1.484, 5.843], [4.603, 10.494, 7.909], [6.819, 0.518, 9.583], [6.742, 6.724, 6.826], [9.913, 8.779, 6.758], [4.023, 2.496, 8.142], [3.578, 1.005, 10.135], [2.893, 2.255, 12.252], [8.131, 9.509, 12.96], [8.46, 4.406, 12.059], [6.857, 8.356, 7.07], [4.22, 3.735, 10.551], [1.901, 7.036, 12.697], [9.799, 3.748, 9.768], [6.193, 5.402, 11.152], [1.055, 6.288, 7.636], [3.11, 7.608, 13.594], [7.31, 5.51, 12.293], [1.317, 7.613, 8.526], [8.595, 8.401, 11.871], [0.813, 2.128, 5.795], [10.213, 8.265, 11.892], [2.126, 0.716, 7.687], [3.483, 9.144, 13.247], [0.828, 0.763, 12.364], [6.137, 9.443, 6.074], [8.166, 1.729, 11.516], [10.55, 5.745, 11.308], [4.073, 2.223, 11.109], [0.3, 3.282, 12.2], [8.155, 6.218, 16.647], [5.452, 5.758, 7.196], [6.89, 1.794, 10.584], [3.242, 7.932, 6.405], [4.287, 6.706, 6.59], [5.716, 9.237, 11.176], [4.372, 2.923, 6.598], [5.309, 5.519, 8.803], [1.316, 2.114, 11.681], [7.93, 6.982, 12.335], [6.699, 4.662, 18.456], [8.544, 5.831, 18.749], [3.245, 3.388, 22.102], [4.996, 4.802, 22.588], [4.986, 5.955, 18.537], [10.304, 3.122, 19.968], [4.995, 10.049, 22.601], [6.75, 5.914, 22.307], [6.796, 8.531, 20.047], [10.244, 3.384, 22.106], [1.495, 4.8, 22.588], [3.188, 8.408, 20.025], [1.52, 9.055, 17.113], [3.245, 0.662, 22.305], [10.167, 8.414, 20.005], [4.994, 8.675, 24.073], [1.32, 0.387, 18.568], [8.492, 3.427, 24.06], [5.052, 0.658, 18.883], [10.875, 2.208, 14.829], [10.246, 2.133, 23.69], [3.245, 8.636, 22.118], [4.992, 3.43, 24.058], [1.496, 10.048, 22.601], [10.345, 1.842, 18.332], [6.936, 7.19, 18.504], [1.668, 2.015, 19.97], [1.447, 5.843, 18.806], [6.288, 7.541, 14.755], [8.497, 4.8, 22.591], [1.495, 6.234, 24.118], [8.472, 9.772, 20.458], [4.996, 0.991, 24.118], [6.743, 3.39, 22.104], [6.743, 8.637, 22.118], [1.47, 7.212, 20.3], [8.47, 2.053, 19.948], [1.496, 0.99, 24.12], [1.498, 3.428, 24.058], [10.208, 4.513, 18.488], [3.246, 7.381, 23.697], [5.005, 2.028, 20.321], [8.501, 6.234, 24.121], [10.245, 0.657, 22.31], [6.748, 0.662, 22.307], [1.451, 9.757, 20.352], [1.473, 4.527, 20.42], [6.565, 1.948, 18.21], [3.401, 9.918, 18.548], [10.247, 5.912, 22.303], [10.244, 8.633, 22.116], [4.996, 6.235, 24.117], [6.731, 3.262, 19.936], [8.494, 10.047, 22.603], [6.746, 2.138, 23.688], [8.472, 4.534, 20.423], [3.315, 3.284, 19.974], [5.019, 9.805, 20.487], [3.732, 2.25, 18.15], [3.246, 2.138, 23.687], [4.941, 7.298, 20.043], [3.244, 5.914, 22.302], [5.045, 4.594, 20.409], [4.184, 10.001, 15.835], [8.394, 0.719, 18.383], [8.496, 0.989, 24.123], [10.247, 7.38, 23.697], [1.496, 8.675, 24.073], [6.747, 7.383, 23.699], [5.097, 7.723, 17.141], [8.491, 8.674, 24.074], [8.754, 1.381, 16.55], [8.896, 3.859, 15.902], [3.297, 4.805, 18.599], [3.454, 8.612, 16.69], [10.252, 2.822, 16.418], [5.355, 5.385, 15.952], [1.924, 1.129, 16.777], [7.076, 7.631, 16.52], [6.811, 1.388, 14.351], [2.203, 0.544, 14.338], [2.792, 7.652, 15.206], [2.985, 7.223, 18.304], [5.829, 9.921, 13.271], [9.089, 1.121, 13.506], [10.321, 8.73, 16.174], [8.534, 7.227, 20.288], [10.261, 7.078, 18.386], [8.311, 9.008, 16.454], [10.676, 9.927, 14.814], [6.527, 2.977, 15.801], [1.626, 3.632, 16.887], [6.69, 9.93, 18.523], [10.445, 7.222, 15.428], [10.029, 9.819, 18.425], [3.812, 2.484, 15.506]]}, "run_times": ["melt and quench of 2 cells with the learned potential PET-MAD, 64 runs (168 atoms): 2,417 to 5,120 s each on 4 vCPUs (AMD EPYC, Intel Xeon).", "r²SCAN relaxation, 127 runs (168 atoms): 125 to 1,059 s each on 16 vCPUs (AMD EPYC, Intel Xeon).", "HSE06 single point, 4 runs (168 atoms): 414 to 1,059 s each on 16 vCPUs (AMD EPYC, Intel Xeon)."]}